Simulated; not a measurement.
{"material": "amorphous SiO₂/largely crystalline HfO₂ with an oxide layer of 50% Sc and 50% Te", "family": "dipole layers between amorphous silica and largely crystalline hafnia", "design": {"dopant": "Sc", "codopant": "Te", "share": 50}, "added_cations_1e14_per_cm2": {"Sc": 3.63, "Te": 3.63}, "method": "Learned potentials made this structure. NEP89 quenched the two films, and PET-MAD relaxed them, and then, with every mass set to 25 u, melted the middle of the stack at 5000 K, held it at 3200 K for 4.5 ps, cooled it to 1400 K in 9 ps and then to 100 K, and relaxed it. r²SCAN at 500 eV (PAW, Γ point, dipole correction) then relaxed it for up to 12 steps, towards 0.12 eV/Å. Atoms tagged 0 stayed where the potentials put them, and those tagged 2 moved as one body. The undoped stacks' and crystalline oxides' values were calculated beforehand in the DFT code, with the same PAW files. A threshold shift is the vacuum step of a blank, which is the same stack with a layer of HfO₂, less this stack's.", "check_against_measurements": "This method missed its check: for six elements, differences between mean shifts were 0.32 V off, where 0.25 was allowed and predicting no change gives 0.44. That supports a large change's direction, and not its size. The other quantities are unchecked. Measured with Sc alone, in other stacks: −0.05 V for a whole film of its oxide, with fixed charge taken out (Adachi et al., ECS Transactions 11(4), 157, 2007). No measured shift was compared for Te.", "limits": "There is no silicon channel, gate metal or fixed charge, and the layer was put at the interface by hand. The potentials have no explicit long-range electrostatics. PET-MAD's energies favour large dipoles more than r²SCAN's do, so it probably exaggerates differences between layers. The slab's free faces can set its gap. The melt's height is fixed by an assumed volume for each oxide, which the added thickness mostly repeats.", "note": "This is one small glass. Its step scatters from glass to glass by 0.6 to 1.2 V, depending on the layer, so only the mean of many is a prediction. A state's shares are as the DFT code divides it among the atoms, and another division would give other shares.", "zero_of_the_shifts": "The blank only adds HfO₂ to HfO₂, which should shift nothing, yet its vacuum step lies 0.26 ± 0.05 V from that of the stack with no layer, for an unknown cause. So the zero of these shifts is unsure by about that much, and those from the blank were mostly more negative than the measured ones.", "threshold_shift_of_all_cells_V": {"mean": -0.511, "standard_error": 0.065, "cells": 126, "mean_from_the_stack_with_no_layer": -0.248}, "r2SCAN": {"vacuum_step_hafnia_less_silica_eV": 1.056, "slab_gap_eV": 0.632, "highest_filled_state_shares": {"O": 0.96, "Si": 0.0, "Hf": 0.04, "Sc": 0.0, "Te": 0.0}, "lowest_empty_state_shares": {"O": 0.41, "Si": 0.59, "Hf": 0.0, "Sc": 0.0, "Te": 0.0}, "threshold_shift_V": -2.11, "largest_force_left_eV_per_angstrom": 0.096, "dopants": {"Sc": {"effective_coordination_number": 5.19, "oxygen_bond_angstrom": 2.092, "share_of_its_oxygens_on_Si": 0.24, "share_of_its_oxygens_on_Hf": 0.71}, "Te": {"effective_coordination_number": 3.43, "oxygen_bond_angstrom": 1.944, "share_of_its_oxygens_on_Si": 0.14, "share_of_its_oxygens_on_Hf": 0.71}}, "Si_O_Si_bridges": 43, "oxygens_on_one_Si": 9, "O_O_bonds": 0}, "structure_from_the_learned_potentials": {"cell_angstrom": [10.5, 10.5, 30.0], "elements": "O Si O O O Si Si Si Si O O Si O O Si O O Si O O O Si O O O O O Si Si Si O O O O O Si O Si O Si O O O Si Si O O O Si Si O O Si O Si O O O O O O Si O O Si O O O O O O Si Hf O O Hf O Hf O Hf O O Hf O Hf O O O O O Hf Hf Hf O O Hf O O O Hf O Hf O Hf O O O O Hf Hf Hf Hf O Hf O O O Hf O O O O O Hf O Hf O O O O Hf O O O O Hf O O O O O Hf O O Sc O O Sc O O Te Sc O O O Te O O O Sc Te O O O O Te", "tags": "0001011010000111101011011110001101000101110000011001111010000110010101112222112111222211111122212211222211112211122221122121221111122111212222111111111111111111111111", "positions_angstrom": [[9.705, 2.914, 5.566], [5.353, 4.503, 6.977], [2.316, 9.972, 6.091], [6.879, 3.463, 10.783], [0.91, 6.389, 7.907], [9.351, 6.886, 12.368], [7.389, 8.979, 13.664], [0.956, 6.766, 6.308], [1.68, 7.516, 11.803], [6.154, 0.969, 8.173], [7.594, 1.298, 6.004], [10.492, 2.656, 8.717], [0.578, 3.699, 7.621], [7.284, 8.907, 9.999], [4.644, 3.931, 13.582], [1.555, 7.412, 10.185], [2.287, 0.867, 12.783], [9.18, 1.547, 6.343], [5.492, 0.207, 10.549], [6.654, 5.392, 6.598], [1.576, 3.699, 12.136], [2.135, 10.262, 11.692], [1.204, 1.643, 9.095], [1.123, 2.25, 14.627], [8.245, 7.682, 13.229], [6.198, 3.437, 13.838], [8.936, 2.723, 12.468], [7.882, 5.614, 7.603], [3.874, 9.891, 6.628], [2.011, 6.292, 9.093], [0.23, 7.757, 12.457], [6.385, 6.23, 10.255], [5.508, 2.968, 6.46], [2.412, 6.192, 12.328], [10.183, 0.298, 5.993], [0.75, 9.684, 6.556], [4.953, 0.424, 5.925], [7.603, 7.303, 9.865], [9.308, 1.839, 7.942], [2.649, 4.743, 11.603], [0.668, 10.18, 10.892], [4.207, 4.341, 12.025], [0.666, 5.363, 5.484], [6.073, 1.426, 6.607], [3.725, 6.947, 6.79], [9.153, 5.271, 6.759], [5.13, 4.514, 8.598], [2.386, 4.964, 9.967], [8.365, 2.634, 10.979], [10.303, 4.247, 6.3], [4.221, 5.457, 6.333], [9.654, 3.127, 10.03], [1.328, 0.09, 9.45], [7.996, 1.07, 10.532], [6.383, 4.652, 9.753], [3.804, 10.355, 8.192], [3.72, 2.683, 13.956], [2.442, 7.147, 5.854], [4.506, 8.368, 6.553], [0.769, 9.697, 8.19], [0.193, 8.203, 6.091], [7.095, 10.28, 10.862], [7.371, 1.925, 19.413], [7.91, 7.113, 8.254], [4.909, 0.551, 9.142], [2.573, 8.811, 12.219], [7.689, 4.542, 8.824], [2.859, 0.15, 10.237], [3.37, 6.848, 8.386], [5.91, 8.418, 14.107], [8.857, 6.912, 10.8], [2.573, 1.614, 14.202], [0.842, 6.528, 24.077], [0.834, 2.525, 22.509], [0.842, 5.051, 22.693], [4.34, 1.274, 24.089], [0.224, 6.706, 17.734], [0.46, 2.796, 16.641], [2.592, 5.377, 24.509], [2.667, 2.896, 19.014], [2.235, 1.113, 19.682], [6.112, 9.576, 20.809], [6.089, 3.937, 22.983], [6.092, 0.125, 24.516], [0.838, 1.27, 24.089], [7.838, 10.304, 22.695], [4.299, 5.093, 14.643], [2.685, 9.3, 20.944], [9.629, 1.097, 16.264], [2.526, 3.476, 16.964], [3.892, 4.959, 16.579], [4.341, 5.244, 20.397], [7.84, 6.526, 24.08], [4.337, 7.774, 22.502], [0.84, 10.306, 22.688], [7.572, 5.65, 20.578], [2.589, 2.567, 24.463], [7.835, 2.527, 22.503], [9.727, 9.062, 16.796], [3.494, 0.178, 17.196], [6.092, 7.816, 24.457], [7.839, 1.275, 24.087], [4.341, 10.302, 22.7], [2.59, 3.935, 22.987], [9.244, 4.408, 20.755], [6.831, 1.777, 16.419], [9.076, 3.349, 17.253], [5.409, 10.091, 16.477], [6.09, 9.188, 22.985], [9.589, 9.191, 22.973], [9.186, 3.061, 19.288], [2.161, 7.67, 18.132], [8.171, 6.923, 19.074], [4.341, 6.521, 24.084], [2.584, 7.819, 24.454], [9.582, 2.571, 24.465], [7.836, 7.776, 22.494], [0.927, 10.418, 20.454], [6.342, 4.264, 16.49], [9.591, 5.382, 24.507], [4.339, 5.05, 22.694], [9.471, 9.346, 20.81], [9.59, 7.822, 24.444], [4.447, 8.473, 20.314], [4.337, 2.523, 22.504], [2.589, 9.188, 22.979], [9.772, 1.271, 20.148], [2.776, 3.997, 20.729], [5.741, 6.785, 20.378], [4.426, 4.241, 18.637], [7.885, 0.193, 20.382], [9.591, 0.127, 24.505], [6.09, 5.375, 24.508], [5.241, 6.399, 17.256], [9.66, 5.451, 12.974], [7.218, 6.097, 17.442], [2.585, 0.125, 24.508], [0.663, 3.183, 18.678], [7.84, 5.054, 22.692], [0.842, 7.776, 22.491], [6.087, 2.568, 24.458], [9.588, 3.939, 22.988], [6.078, 4.273, 20.933], [1.435, 0.917, 17.127], [6.071, 2.859, 18.23], [0.867, 8.958, 19.084], [8.623, 5.956, 16.021], [9.452, 8.427, 18.767], [8.077, 9.902, 14.739], [2.554, 6.334, 16.682], [0.49, 10.184, 15.898], [7.814, 10.335, 16.608], [3.197, 6.804, 19.704], [8.009, 9.856, 18.621], [3.175, 0.561, 15.243], [5.254, 8.262, 15.914], [7.382, 4.558, 18.84], [3.854, 9.015, 18.442], [4.345, 1.718, 18.163], [0.007, 3.678, 13.272], [7.47, 3.204, 15.348], [2.056, 9.046, 16.622], [7.102, 9.93, 12.39], [7.013, 8.091, 16.636], [0.334, 4.531, 15.426], [10.462, 6.359, 15.852]]}, "structure_after_r2SCAN": {"cell_angstrom": [10.5, 10.5, 30.0], "elements": "O Si O O O Si Si Si Si O O Si O O Si O O Si O O O Si O O O O O Si Si Si O O O O O Si O Si O Si O O O Si Si O O O Si Si O O Si O Si O O O O O O Si O O Si O O O O O O Si Hf O O Hf O Hf O Hf O O Hf O Hf O O O O O Hf Hf Hf O O Hf O O O Hf O Hf O Hf O O O O Hf Hf Hf Hf O Hf O O O Hf O O O O O Hf O Hf O O O O Hf O O O O Hf O O O O O Hf O O Sc O O Sc O O Te Sc O O O Te O O O Sc Te O O O O Te", "tags": "0001011010000111101011011110001101000101110000011001111010000110010101112222112111222211111122212211222211112211122221122121221111122111212222111111111111111111111111", "positions_angstrom": [[9.705, 2.914, 5.566], [5.353, 4.503, 6.977], [2.316, 9.972, 6.091], [6.814, 3.433, 10.735], [0.91, 6.389, 7.907], [9.158, 6.926, 12.421], [7.095, 8.933, 13.688], [0.956, 6.766, 6.308], [1.544, 7.493, 11.809], [6.154, 0.969, 8.173], [7.594, 1.298, 6.004], [10.492, 2.656, 8.717], [0.578, 3.699, 7.621], [7.063, 8.948, 9.876], [4.21, 3.794, 13.731], [1.515, 7.408, 10.176], [1.853, 0.894, 12.752], [9.18, 1.547, 6.343], [5.407, 0.314, 10.59], [6.654, 5.392, 6.598], [1.256, 3.763, 12.124], [1.9, 10.234, 11.714], [1.204, 1.643, 9.095], [0.665, 2.216, 14.648], [8.125, 7.717, 13.382], [5.758, 3.388, 13.979], [8.772, 2.659, 12.445], [7.882, 5.614, 7.603], [3.874, 9.891, 6.628], [2.011, 6.292, 9.093], [0.089, 7.702, 12.456], [6.313, 6.23, 10.203], [5.508, 2.968, 6.46], [2.291, 6.181, 12.324], [10.183, 0.298, 5.993], [0.75, 9.684, 6.556], [4.953, 0.424, 5.925], [7.482, 7.357, 9.834], [9.308, 1.839, 7.942], [2.43, 4.707, 11.635], [0.478, 10.152, 10.834], [3.903, 4.183, 12.136], [0.666, 5.363, 5.484], [6.073, 1.426, 6.607], [3.725, 6.947, 6.79], [9.153, 5.271, 6.759], [5.13, 4.514, 8.598], [2.313, 4.948, 9.968], [8.294, 2.594, 10.939], [10.303, 4.247, 6.3], [4.221, 5.457, 6.333], [9.607, 3.096, 10.014], [1.25, 0.082, 9.468], [7.929, 1.032, 10.485], [6.369, 4.648, 9.74], [3.804, 10.355, 8.192], [3.32, 2.509, 14.09], [2.442, 7.147, 5.854], [4.506, 8.368, 6.553], [0.769, 9.697, 8.19], [0.193, 8.203, 6.091], [6.999, 10.274, 10.844], [6.615, 1.761, 19.477], [7.91, 7.113, 8.254], [4.909, 0.551, 9.142], [2.375, 8.812, 12.272], [7.689, 4.542, 8.824], [2.728, 0.063, 10.285], [3.37, 6.848, 8.386], [5.597, 8.336, 13.965], [8.676, 7.076, 10.857], [2.087, 1.515, 14.245], [0.045, 6.306, 24.119], [0.037, 2.303, 22.551], [0.045, 4.829, 22.736], [3.543, 1.052, 24.132], [-0.51, 6.571, 17.799], [-0.172, 2.693, 16.679], [1.794, 5.155, 24.552], [1.924, 2.707, 19.073], [1.44, 0.988, 19.816], [5.333, 9.41, 20.848], [5.292, 3.715, 23.025], [5.295, -0.097, 24.558], [0.041, 1.048, 24.131], [7.041, 10.082, 22.737], [3.679, 4.939, 14.744], [1.901, 9.104, 20.984], [9.023, 1.039, 16.332], [1.826, 3.377, 17.042], [3.175, 4.88, 16.668], [3.567, 5.08, 20.469], [7.043, 6.304, 24.122], [3.54, 7.552, 22.544], [0.043, 10.084, 22.73], [6.792, 5.477, 20.648], [1.792, 2.345, 24.506], [7.038, 2.305, 22.546], [9.049, 9.014, 16.892], [2.86, -0.031, 17.181], [5.295, 7.595, 24.499], [7.042, 1.053, 24.13], [3.544, 10.08, 22.743], [1.793, 3.713, 23.03], [8.478, 4.203, 20.819], [6.184, 1.607, 16.558], [8.356, 3.246, 17.275], [4.758, 9.821, 16.439], [5.293, 8.966, 23.027], [8.792, 8.969, 23.016], [8.44, 2.886, 19.35], [1.427, 7.561, 18.198], [7.425, 6.75, 19.13], [3.544, 6.299, 24.127], [1.787, 7.598, 24.497], [8.785, 2.349, 24.508], [7.039, 7.554, 22.537], [0.158, 10.249, 20.533], [5.723, 4.09, 16.591], [8.794, 5.16, 24.55], [3.542, 4.828, 22.736], [8.683, 9.163, 20.847], [8.793, 7.6, 24.487], [3.682, 8.308, 20.369], [3.54, 2.301, 22.546], [1.792, 8.966, 23.022], [8.995, 1.096, 20.192], [2.012, 3.815, 20.762], [4.984, 6.611, 20.436], [3.706, 4.113, 18.679], [7.106, 0.024, 20.453], [8.794, -0.095, 24.547], [5.293, 5.153, 24.55], [4.559, 6.326, 17.26], [9.365, 5.449, 12.942], [6.516, 5.918, 17.495], [1.788, -0.097, 24.55], [-0.083, 3.014, 18.703], [7.042, 4.832, 22.734], [0.045, 7.554, 22.533], [5.29, 2.346, 24.501], [8.791, 3.717, 23.031], [5.294, 4.096, 20.969], [0.835, 0.813, 17.125], [5.314, 2.71, 18.324], [0.113, 8.826, 19.12], [7.96, 5.756, 16.091], [8.696, 8.277, 18.847], [7.564, 9.925, 14.812], [1.812, 6.235, 16.705], [-0.185, 10.081, 15.944], [7.139, 10.2, 16.7], [2.451, 6.641, 19.718], [7.232, 9.684, 18.679], [2.559, 0.347, 15.219], [4.751, 8.063, 15.707], [6.66, 4.385, 18.91], [3.126, 8.874, 18.498], [3.59, 1.53, 18.2], [-0.286, 3.685, 13.324], [6.971, 3.03, 15.577], [1.344, 8.929, 16.67], [7.026, 9.824, 12.334], [6.44, 7.893, 16.531], [-0.307, 4.439, 15.482], [9.767, 6.248, 15.929]]}, "run_times": ["melt and quench of 2 cells with the learned potential PET-MAD, 64 runs (166 atoms): 2,055 to 4,814 s each on 4 vCPUs (AMD EPYC, Intel Xeon).", "r²SCAN relaxation, 128 runs (166 atoms): 116 to 928 s each on 16 vCPUs (AMD EPYC, Intel Xeon).", "HSE06 single point, 4 runs (166 atoms): 445 to 542 s each on 16 vCPUs (AMD EPYC)."]}